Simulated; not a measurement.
{"formula": "PrRh2Ge2", "space_group": "I4/mmm", "property": "electric field gradients and quadrupole couplings", "method": {"name": "r²SCAN", "program": "our DFT code", "known_error": "In our tests on 74 crystals, 83 quadrupole couplings of various elements lay typically 10% from the measured ones, and within 25% four times in five, though small ones can be far off."}, "notes": ["The gradients are for atoms at rest. Vzz is the tensor's principal value of largest size. A coupling is the size of eQVzz/h, for the isotope's tabulated quadrupole moment Q (Stone, IAEA, INDC(NDS)-0833, 2021).", "In our tests on five metals of lanthanides with 4f in the core, each relaxed in both codes, our DFT code's and VASP's gradients at atoms other than the lanthanide and Pt differed by up to a quarter, and small ones and their asymmetries by more.", "Any hyperfine field from the 4f moments of Pr is left out.", "The remaining notes are on the crystal's structure and ground state.", "Pr is calculated as trivalent, with its 4f electrons held in the core, so their moment and levels are left out. Its PAW file is pslibrary's, regenerated with an added f projector that was set by agreement with VASP."], "caution": "Some of these results are doubtful; see the notes after them.", "values": {"sites": {"Pr": {"Vzz_1e21_V_per_m2": null}, "Rh": {"Vzz_1e21_V_per_m2": -2.68, "asymmetry": 0.0}, "Ge": {"Vzz_1e21_V_per_m2": 5.64, "asymmetry": 0.0, "Vzz_axis": "along c (towards a neighbouring Ge)", "isotope": "73Ge", "quadrupole_coupling_size_MHz": 26.7, "highest_NQR_line_MHz": 4.45}}}, "structure": {"cell": {"a": 4.165, "c": 10.539}, "sites": [["Pr", "2a", 0, 0, 0], ["Rh", "4d", 0, 0.5, 0.25], ["Ge", "4e", 0, 0, 0.3739]], "relaxed_in": "r²SCAN", "starting_structure": "a measured one from the Crystallography Open Database"}, "ground_state": {"method": "r²SCAN", "program": "our DFT code", "energy_above_hull_meV_per_atom": 0, "magnetic_order_without_4f_moments": "none"}, "notes_on_the_results": {"notes": ["In 10²¹ V/m², Vzz comes out as −6.07 (asymmetry 0.00) at Pr. That isn't given as a value, since the 4f electrons are frozen as a round shell, which leaves out their own gradient.", "By Löwdin's projections, Ge's p orbital along the axis of Vzz holds 0.89 electrons, and the two across it 1.01 each on average. These counts move charge from anions to cations, so they compare only between sites with like neighbours, and to about 0.03 electron. In our tests an imbalance of under 0.2 electron followed the gradient poorly.", "At Rh, a coarser mesh of k-points may change the gradient by up to a quarter, or by 0.04 × 10²¹ V/m² where it is small.", "The remaining notes are on the crystal's structure and ground state.", "Learned potentials relaxed some other structures of this formula and put them higher, and DFT didn't calculate them, so one may still be lower."]}, "run_times": {"this_property": ["Our DFT code, r²SCAN single point with electric field gradients, 2 runs (5 atoms): 16 s (2,025 k-points) and 74 s (4,608 k-points) on 4 vCPUs.", "Our DFT code, r²SCAN single point (5 atoms, 972 k-points): 15 s on 4 vCPUs (AMD EPYC).", "Together these used 7.0 vCPU-minutes."]}}